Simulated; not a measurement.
{"formula": "Ba2PtGa3", "space_group": "Fmmm", "property": "orbital make-up of the electronic states", "method": {"name": "r²SCAN, with Löwdin's projections of the states", "program": "our DFT code", "known_error": "In our tests on 61 crystals, our DFT code and VASP agreed within 0.05 eV on a centre and 1 point on a share nine times in ten, but another choice of orbitals often changes a share by 10 to 60% of itself, and typically moves a centre by 0.1 eV, or by 0.3 for an early metal's d and 0.7 for a metal's p."}, "notes": ["Our DFT code projects the states on free atoms' orbitals, made orthogonal by Löwdin's method, and our own script averages over energy, so counts and shares are approximate.", "A shell's centre is the mean energy of the middle 80% of its filled states, over all its element's atoms, and its marks are the means around their 10% and 90% points. Its count includes its share of the bonds, so a formally empty shell has one too.", "Energies are from the Fermi level, and states are counted down to −12 eV, or −17 for Ba 5p, Ga 4s and Ga 4p. A shell may have gaps between its marks, so its centre is a mean and needn't be a level. Weight in a distant band can pull a mark far out, and the centre too.", "Densities of states are of both spins, and are converged to about 5%, except beside narrow peaks and in dips. Those at the Fermi level are averaged over about 0.1 eV, so beside a steep edge they take in its tail.", "The rest of the states lies in shells that aren't named, such as most elements' outer s, or in no orbital, as between the atoms. Most metals' empty p shells aren't projected on, so their neighbours' counts and shares take in part of that weight.", "The empty d shell of Ba is projected on for the shares, and not for the counts.", "The d shell of Ba is wide enough to take in part of the neighbours' states, so its weight at the Fermi level can be too high.", "These states are calculated without spin–orbit coupling, which would split Ba 5p and Pt 5d."], "values": {"filled_shells": {"Ba 5p": {"electrons_per_atom": 6.0, "centre_eV": -13.68, "lower_mark_eV": -13.9, "upper_mark_eV": -13.2}, "Pt 5d": {"electrons_per_atom": 9.2, "centre_eV": -2.95, "lower_mark_eV": -3.9, "upper_mark_eV": -2.0}, "Ga 4s": {"electrons_per_atom": 1.3, "centre_eV": -6.23, "lower_mark_eV": -8.1, "upper_mark_eV": -2.0}, "Ga 4p": {"electrons_per_atom": 2.5, "centre_eV": -2.23, "lower_mark_eV": -7.4, "upper_mark_eV": -0.3}}, "states_at_the_fermi_level_per_eV_per_atom": 0.56, "mean_states_per_eV_per_atom_in_ranges_from_the_fermi_level": {"−1.5 to 0 eV": 0.59, "−0.3 to 0 eV": 0.66, "0 to 0.3 eV": 0.63, "0 to 1.5 eV": 0.61}, "shares_at_the_fermi_level_percent": {"Ga 4p": 54, "Ba 5d": 28, "Pt 5d": 6, "Ga 4s": 5, "the rest": 6}, "states_at_the_fermi_level_per_eV_per_atom_of_its_element": {"Ba 5d": 0.48, "Pt 5d": 0.21, "Ga 4s": 0.059, "Ga 4p": 0.6}}, "structure": {"cell": {"a": 8.909, "b": 10.027, "c": 14.978}, "sites": [["Ba", "8f", 0.25, 0.25, 0.25], ["Ba", "8h", 0, 0.2313, 0], ["Pt", "8i", 0, 0, 0.163], ["Ga", "8i", 0, 0, 0.3308], ["Ga", "16n", 0.2459, 0, 0.4146]], "relaxed_in": "r²SCAN", "starting_structure": "a calculated one from the Alexandria database"}, "ground_state": {"method": "r²SCAN", "program": "our DFT code", "energy_above_hull_meV_per_atom": 79, "magnetic_order": "none"}, "notes_on_the_results": {"notes": ["Within 1.5 eV of the Fermi level the density of states, per eV and atom and averaged over about 0.1 eV, is highest (0.80) at +0.35 eV. Within 1.5 eV of the Fermi level it is lowest (0.38) at the lower end of that range."]}, "run_times": {"this_property": ["Our DFT code, r²SCAN single point with density of states, 2 runs (12 atoms, 6×6×6 k-mesh, 11×11×11 k-mesh for the density of states): 86 s to 2.8 min each on 16 vCPUs (Intel Xeon).", "Of these, the runs added for the analysis of the shells (methods run: r²SCAN) used 45 vCPU-minutes.", "Of these, the runs added for the analysis of the Fermi level (methods run: r²SCAN) used 23 vCPU-minutes.", "A calculation may also rest on runs that weren't added for it."]}}